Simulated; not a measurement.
{"formula": "SrCaFe2O5", "space_group": "Pna2_1", "property": "Bader charges", "method": {"name": "r²SCAN+U (U = 2.5 eV on Fe), with Bader's analysis of the density", "program": "our DFT code", "known_error": "In our tests on over 100 crystals, our DFT code's and VASP's mean charges of an element differed by 0.01 e in the median, and by about 0.3 e at most, in perchlorates, where our DFT code's match a calculation with all the electrons."}, "notes": ["Sites are numbered by element in the order of the structure's list, and are given only where an element's atoms differ by 0.05 e or more.", "A Bader charge is not an oxidation state: in a salt it's usually smaller, and in an alloy it also counts how the atoms share the space.", "Our own script averages the atoms' charges, and gives any maximum of the density on a bond between two like atoms of a non-metal or metalloid to those atoms.", "The remaining notes are on the crystal's structure and ground state.", "In our tests on oxides, the gap in r²SCAN with a U missed measured ones by 0.5 eV on average, and was about as often too wide as too narrow.", "r²SCAN+U can choose the wrong magnetic order, or give one to a crystal that really has none."], "values": {"mean_charges_e": {"Sr": 1.6, "Ca": 1.59, "Fe": 1.81, "O": -1.36}, "charges_of_unlike_sites_e": {"Fe1": 1.87, "Fe2": 1.74}, "mean_basin_volumes_Å3": {"Sr": 16.1, "Ca": 11.7, "Fe": 8.8, "O": 14.3}}, "structure": {"cell": {"a": 5.48, "b": 5.655, "c": 15.115}, "sites": [["Sr", "4a", 0.0112, 0.017, 0], ["Ca", "4a", 0.0097, 0.0272, 0.2845], ["Fe", "4a", 0.0061, 0.5004, 0.8837], ["Fe", "4a", 0.0493, 0.5694, 0.1438], ["O", "4a", 0.0018, 0.5456, 0.5297], ["O", "4a", 0.0375, 0.5755, 0.7485], ["O", "4a", 0.1079, 0.1298, 0.6491], ["O", "4a", 0.242, 0.2501, 0.3964], ["O", "4a", 0.2452, 0.7474, 0.3733]], "relaxed_in": "r²SCAN+U (U = 2.5 eV on Fe)", "starting_structure": "a calculated one from the Open Quantum Materials Database"}, "ground_state": {"method": "r²SCAN+U", "program": "our DFT code", "energy_above_hull_meV_per_atom": 0, "magnetic_order": "antiferromagnetic"}, "run_times": {"this_property": ["Our DFT code, r²SCAN+U single point with Bader charges (36 atoms, 100 k-points, spin-polarised): 2.9 min on 16 vCPUs (AMD EPYC)."]}}